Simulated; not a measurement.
{"property": "capture of carriers at a defect's level", "host": "β-Ga₂O₃", "formula": "Ga2O3", "space_group": "C2/m", "defect": "C on a site of O next to Si on a site of Ga", "symbol": "C_O–Si_Ga", "level": "(+2/+1)", "lies_on": "site 1 of Ga's 2 kinds (4 O at a mean 1.84 Å in the crystal) and site 1 of O's 3 kinds (3 Ga at a mean 1.91 Å in the crystal)", "method": "Every value is calculated by DFT, and not measured, in our plane-wave PAW DFT code. Each is under its method's name: the screened hybrid HSE06; DD-r²SCAN, which is r²SCAN with a share of 1/ε∞ = 0.265 of unscreened exact exchange; the middle-range hybrid HISS; or plain r²SCAN, whose gap is too narrow. The cell has 170 sites, on r²SCAN's lattice, with one mean-value k-point and smooth cutoffs centred on 510 eV (HSE06 and HISS) and 540 eV (DD-r²SCAN and r²SCAN). Each charge's start came from a search of many sites, shapes and spins in r²SCAN and HSE06, on an earlier build. HSE06 relaxed those starts. To find two states that a downhill path joins, one charge's structure is then given the other charge and relaxed. Each method relaxed both states at those spins, and followed each along the line through the minima, with closed shells kept unpolarised. Lower electronic states were searched for at both minima's structures, and not at the other points. The points take a looser SCF tolerance than the default, which moved a test's energy by under 0.2 meV. Where the carrier leaves its orbital on the defect, the difference of the two curves is extended as a straight line. Levels have Kumagai and Oba's correction (Phys. Rev. B 89, 195205), and count from that method's own band edges. The ions beyond the cell are added, as a second vibration that a point charge displaces, to the relaxation energies, Huang–Rhys factors, light, barriers and cross-sections. Cross-sections follow Alkauskas, Yan and Van de Walle (Phys. Rev. B 90, 075202), on each method's anharmonic curves. All take HSE06's electron–phonon coupling with the bands within 26 meV of the edge, uncorrected for the cell's charge, and a point charge's Sommerfeld factor at HSE06's harmonic mean mass. That analysis is by our own code. There is no spin–orbit coupling, dispersion term, vibrational entropy or narrowing of the gap by vibrations.", "lab_check": {"result": "This kind missed most of the marks that were set before it was compared with measurements. Only its levels passed. The figures are HSE06's, mostly for Si, Ge and GaN, and no gate oxide or silicon nitride was checked.", "levels": "Passed in HSE06 and DD-r²SCAN, and missed in the other two. 55 of 57 were found, and missed by 0.13 eV on average (10% of the gap), and by up to 0.67. DD-r²SCAN's missed by 0.13, HISS's by 0.18 and r²SCAN's by 0.28. Differences within a host missed by 0.14 eV, which is 90% of their mean size, though those over 0.2 eV had the right sign in 93% of pairs. The only three in oxides (Ga₂O₃ and ZnO) were all about 0.4 eV too shallow (34 to 71% of their depth). HSE06's gaps of GaN and AlN are 8% too narrow, and the other hybrids' 5 to 16% too wide. Oxides' gaps may be further off.", "relaxation_energies": "Missed. 20 were too large by 0.17 eV on average (53% of the measured mean), as an offset and not a factor, and the other hybrids' were larger still. In GaN about 0.07 eV of that comes from how the measured ones are defined. Changes within a host were good to 28%, and those over 0.1 eV had the right sign in 96% of pairs. Ten phonon energies were 37% too low, largely as they leave out the ions beyond the cell.", "light": "Missed. All 16 energies were too low, by 0.45 eV on average (17%; DD-r²SCAN's missed by 12% and HISS's by 11%) and by up to 1.3 in ZnO, though changes over 0.2 eV within a host all had the right sign. Ten widths in GaN were within 11% on average, but their order was unreliable.", "cross_sections": "Missed badly. 30 of 44 got a value. The 16 that release under three times their relaxation energy were off by a median factor of 10, and by up to 10⁵. The other 14 were off by a median factor of about 6,000, and by up to 10¹⁰ or more, nearly all too low, as were all 7 at attractive centres.", "barriers": "Missed. The cross-sections' own had a value for only 11, which missed by 0.02 eV on average, or as much as their size. Of the 16 classical barriers on the curves, 8 were under 0.1 eV, and the rest were 0.12 to 2.3 eV. So a high barrier or a small cross-section here doesn't show that the real capture is slow."}, "known_error": "A random sample, of 69 levels of 25 defects, was repeated in HSE06 in a cell about twice as large, at one k-point. In gaps over 2 eV the levels moved by 0.3% of the gap on average, the relaxation energies by 1.5% of their mean and the barriers by 5% of theirs. In narrower gaps those were 1.3%, 7% and 27%, the last mostly in a few cases. Cross-sections typically moved under twofold, but at worst by over 10⁵ (in Ge). By the later, fuller set of those repeats, about one in nine distances between the minima, and one in seven Huang–Rhys factors, moved by 10% or more. Searching 26 crossings in all coordinates changed their barriers by about 20% of their mean, and lowered 5 by over 0.1 eV. In a small cell, VASP's HSE06 repeated 172 sums of the two relaxation energies to 0.3% of their mean in the wider gaps, and to 0.5% in the narrower. In one more it ended in another electronic state, and was 55% higher. A barrier that rests on an extended curve is rough. Searching 61 defects again, with three times the random moves, found a lower state at 7 of their 183 stable charges (4%).", "definitions": "Q is the mass-weighted distance along the straight line from the higher charge's minimum (x = 0) to the lower's (x = 1). A charge's relaxation energy is its energy at the other's structure above its own minimum. Its phonon energy is from the cell's curvature along Q about that minimum, and its Huang–Rhys factor counts the phonons in its relaxation. A barrier on the curves is the least classical energy at which the two states meet, with the carrier at its band's edge. Tunnelling or a crossing off the line can make a real activation energy far lower, and a repulsive centre's field adds to it. Marcus's is (released − λ)²/4λ, for the mean relaxation energy λ, where the two are within twofold. A capture is inverted if it releases more than the final charge's relaxation energy. Light's energies are vertical ones, between the level and that band's edge. They're given where they lie in the gap and both charges keep the carrier on the defect, and don't show that it glows. A width is at half height, for a Gaussian. It takes one vibration along the line for all those in the cell, and so is narrower than they would give wherever soft and stiff ones both take part. A cross-section is for direct capture by many phonons alone, into one final structure, and is the coefficient over √(3kT/m), with the density-of-states mass. It leaves out capture through excited or hydrogen-like states, other vibrations, Auger capture and light, so a real one can be far larger. The carrier is taken to be in its band, though many oxides trap holes by themselves. A host's atom between the sites, with an empty site beside it, has sometimes just swung aside by about 1 Å, with its bonds whole. A small v is a vacancy.", "notes_with_values_in_HSE06_unless_they_name_another_method": ["In this host HSE06 traps a hole with no defect, about 0.24 eV from its band's edge. So a defect binds one only by as much as its level is deeper than that.", "Some of these results are doubtful; see the notes after them."], "band_gap_eV": {"HSE06": 4.21, "DD-r²SCAN": 5.54, "HISS": 5.39, "r²SCAN": 3.02}, "level_above_valence_band_eV": {"HSE06": 2.79, "DD-r²SCAN": 3.65, "HISS": 3.54, "r²SCAN": 1.95}, "distance_between_the_minima_u½Å": {"HSE06": 4.76, "DD-r²SCAN": 5.0, "HISS": 5.3, "r²SCAN": 4.51}, "longest_move_of_an_atom_Å": {"HSE06": 0.48, "DD-r²SCAN": 0.5, "HISS": 0.54, "r²SCAN": 0.45}, "part_of_each_relaxation_energy_from_ions_beyond_the_cell_eV": 0.3, "states": [{"charge": 2, "net_spin_μB": 1, "structure_in_HSE06": "One C lies 0.83 Å from a 3-fold site of O, with 1 O at 1.41 Å, 1 Si at 1.84 Å and 1 Ga at 2.06 Å. One Si lies on a 4-fold site of Ga, with 3 O at 1.64 to 1.66 Å and 1 C at 1.84 Å. Those two atoms are 1.84 Å apart. Of the host's other atoms, these have drawn apart: O–Ga from 1.94 to 3.10 Å.", "relaxation_energy_eV": {"HSE06": 1.58, "DD-r²SCAN": 1.74, "HISS": 1.8, "r²SCAN": 1.47}, "phonon_energy_meV": {"HSE06": 25, "DD-r²SCAN": 26, "HISS": 26, "r²SCAN": 25}, "Huang_Rhys_factor": {"HSE06": 55.0, "DD-r²SCAN": 59.0, "HISS": 61.0, "r²SCAN": 51.0}}, {"charge": 1, "net_spin_μB": 0, "structure_in_HSE06": "One O lies between the sites, with 1 C at 1.54 Å and 2 Ga at 1.89 to 2.08 Å. One C lies 0.54 Å from a 3-fold site of O, with 1 O at 1.54 Å, 1 Si at 1.81 Å and 2 Ga at 2.03 to 2.10 Å. One Si lies on a 4-fold site of Ga, with 3 O at 1.65 to 1.67 Å and 1 C at 1.81 Å. A 3-fold site of O is empty, 1.14 Å from the O, 2.57 Å from the C and 3.27 Å from the Si.", "relaxation_energy_eV": {"HSE06": 1.65, "DD-r²SCAN": 1.75, "HISS": 1.85, "r²SCAN": 1.5}, "phonon_energy_meV": {"HSE06": 32, "DD-r²SCAN": 32, "HISS": 33, "r²SCAN": 32}, "Huang_Rhys_factor": {"HSE06": 46.0, "DD-r²SCAN": 49.0, "HISS": 51.0, "r²SCAN": 42.0}}], "electron_capture": {"reaction": "C_O–Si_Ga(+2) + e⁻ → C_O–Si_Ga(+1)", "centre": "attractive", "energy_released_eV": {"HSE06": 1.42, "DD-r²SCAN": 1.89, "HISS": 1.85, "r²SCAN": 1.07}, "barrier_on_the_curves_eV": {"HSE06": 0.01, "DD-r²SCAN": 0.0, "HISS": 0.0, "r²SCAN": 0.05}, "Marcus's_barrier_eV": {"HSE06": 0.01, "DD-r²SCAN": 0.0, "HISS": 0.0, "r²SCAN": 0.03}, "emitted_light_eV": {"DD-r²SCAN": 0.14}, "absorbed_light_that_frees_the_carrier_eV": {"HSE06": 3.0, "DD-r²SCAN": 3.63, "HISS": 3.65, "r²SCAN": 2.54}, "doubts_on_the_cross_section": "A value over 1.6e-13 cm² passes what s-wave scattering allows at 300 K, so it only shows that the capture is very fast.", "direct_multiphonon_cross_section_at_300_K_cm²": {"HSE06": 7.8e-14, "DD-r²SCAN": 1.2e-13, "HISS": 1.6e-13, "r²SCAN": 2.1e-14}, "its_range_among_the_hybrids_in_decades": 0.3, "in_HSE06": {"coupling_eV_per_u½Å": 0.017, "coupling_taken_at": "C_O–Si_Ga(+1)", "Sommerfeld_factor_at_300_K": 15.0, "coefficient_at_300_K_cm³_per_s": 1.7e-06, "cross_section_cm²": {"150 K": 1.7e-13, "450 K": 4.8e-14}, "its_activation_energy_near_300_K_eV": -0.03}}, "hole_capture": {"reaction": "C_O–Si_Ga(+1) + h⁺ → C_O–Si_Ga(+2)", "centre": "repulsive", "energy_released_eV": {"HSE06": 2.79, "DD-r²SCAN": 3.65, "HISS": 3.54, "r²SCAN": 1.95}, "barrier_on_the_curves_eV": {"r²SCAN": 0.07}, "Marcus's_barrier_eV": {"HSE06": 0.21, "DD-r²SCAN": 0.52, "HISS": 0.4, "r²SCAN": 0.04}, "emitted_light_eV": {"HSE06": 1.21, "DD-r²SCAN": 1.92, "HISS": 1.74, "r²SCAN": 0.48}, "its_width_at_0_K_eV": {"HSE06": 0.5, "DD-r²SCAN": 0.51, "HISS": 0.5}, "absorbed_light_that_frees_the_carrier_eV": {"DD-r²SCAN": 5.4, "HISS": 5.39}, "doubts_on_the_cross_section": "A point charge overstates the repulsion of so heavy or weakly screened a carrier.", "direct_multiphonon_cross_section_at_300_K_cm²": {"HSE06": "under 1e-24", "DD-r²SCAN": "under 1e-24", "HISS": "under 1e-24", "r²SCAN": 1.7e-21}, "in_HSE06": {"coupling_eV_per_u½Å": 0.0028, "coupling_taken_at": "C_O–Si_Ga(+2)", "Sommerfeld_factor_at_300_K": 1.4e-05}}, "agreement_between_methods": {"the_level_lies": {"in the gap's upper half": "HSE06, DD-r²SCAN, HISS and r²SCAN"}, "the_lower_barrier_on_the_curves_is": {"the electron's": "HSE06, DD-r²SCAN and HISS", "neither, within 0.05 eV or both too high": "r²SCAN"}, "the_electron's_capture_is": {"not inverted": "HSE06 and r²SCAN", "inverted": "DD-r²SCAN and HISS"}, "the_hole's_capture_is": {"inverted": "HSE06, DD-r²SCAN, HISS and r²SCAN"}, "range_of_λ_among_the_hybrids_as_percent_of_its_mean": 12}, "atoms_in_HSE06": {"orbital_that_takes_the_carrier": "By Löwdin's projections at x = 0.4 and one k-point, which can make like atoms differ, it has 53% on C1 (mostly p), 12% on O1 (mostly p) and 9% on Ga2 (mostly p), and 1% on the half of the atoms that is furthest from the defect.", "bonds_and_near_distances_that_change_most_Å_from_+2_to_+1": ["Ga2–C1 2.855 → 2.102", "Ga2–O7 1.951 → 2.383", "Ga2–O5 1.993 → 2.126", "O1–C1 1.406 → 1.539", "O7–Ga3 2.104 → 2.007", "O6–Ga2 1.913 → 2.006"], "columns": "atom | place at x = 0, in Å from the defect's middle | move to x = 1, in Å | moments at x = 0 and 1, in μB | Bader charges likewise", "nearest_atoms": ["C1 | 0.47 0.20 0.76 | -0.14 -0.23 0.14 | 0.53 0.00 | -0.70 -1.19", "Si1 | -0.47 -0.20 -0.76 | -0.04 -0.01 0.07 | 0.07 0.00 | 3.19 3.18", "O1 | 1.77 0.64 0.43 | -0.03 -0.17 0.08 | 0.15 0.00 | -1.24 -1.20", "O2 | -1.36 -1.57 -0.82 | -0.05 -0.01 -0.04 | 0.01 0.00 | -1.52 -1.52", "O3 | -1.44 1.12 -0.95 | -0.02 0.01 0.00 | 0.03 0.00 | -1.51 -1.51", "O4 | 0.72 -0.27 -1.92 | -0.03 0.00 0.07 | 0.00 0.00 | -1.53 -1.52", "Ga1 | -0.35 1.28 2.31 | -0.02 0.01 -0.03 | 0.03 0.00 | 1.91 1.89", "Ga2 | -0.42 -1.87 2.51 | 0.21 0.24 -0.36 | 0.04 0.00 | 2.00 1.86", "O5 | -0.57 -0.30 3.72 | 0.03 0.03 0.02 | 0.00 0.00 | -1.34 -1.34", "O6 | -2.25 -1.74 1.98 | 0.04 0.03 -0.02 | 0.00 0.00 | -1.33 -1.33", "O7 | -0.58 -3.33 3.79 | 0.03 -0.02 -0.03 | 0.00 0.00 | -1.35 -1.34", "Ga3 | -0.41 -4.83 2.33 | 0.00 0.06 0.02 | 0.00 0.00 | 2.05 2.06"]}, "curves_in_HSE06": {"columns": "x | Q in u½Å | the cell's energy in eV above its own minimum, of C_O–Si_Ga(+2) | of C_O–Si_Ga(+1). Brackets mark a point that the curve leaves out, as one charge's electrons are changing their state there or before it, and a dash one that wasn't obtained.", "points": ["-0.96 | -4.55 | 2.658 | –", "-0.75 | -3.59 | 1.450 | (3.570)", "-0.54 | -2.56 | 0.647 | (2.712)", "-0.31 | -1.47 | 0.188 | (2.064)", "0.00 | 0.00 | 0.000 | 1.356", "0.20 | 0.95 | 0.061 | 0.952", "0.40 | 1.90 | 0.226 | 0.601", "0.60 | 2.85 | 0.478 | 0.306", "0.80 | 3.81 | 0.821 | 0.090", "1.00 | 4.76 | 1.281 | 0.000", "1.26 | 6.00 | 2.184 | 0.236", "1.40 | 6.67 | 2.916 | 0.647", "1.55 | 7.39 | 4.041 | 1.460", "1.69 | 8.04 | 5.491 | 2.672"]}, "host_crystal": {"primitive_cell_Å": ["0.0000 3.0398 0.0000", "-1.3888 0.0000 5.6410", "6.1283 -1.5199 0.0022"], "supercell_matrix": [[-2, -2, -1], [-4, 1, 0], [1, -1, -2]], "nearest_image_Å": 12.6, "means_over_directions_in_r²SCAN": {"optical_permittivity": 3.78, "static_permittivity": 11.0, "mean_longitudinal_optical_phonon_meV": 80}, "masses_of_one_band_and_valley_in_HSE06": {"electron": {"density_of_states": 0.27, "harmonic_mean": 0.27}, "hole": {"density_of_states": 3.7, "harmonic_mean": 3.6}}}, "notes_on_the_results": {"notes_with_values_in_HSE06_unless_they_name_another_method": ["C_O–Si_Ga(+2) is never the lowest charge (a negative U), by at least 0.56 eV: +5 and +1 are equal at 2.13 eV from the valence band's edge, though their lowest states and its own aren't all on one kind of site.", "This C_O–Si_Ga(+1) lies 1.22 eV above the lowest that was found at that charge, which lies on site 1 of Ga's 2 kinds (4 O at a mean 1.84 Å in the crystal) and site 3 of O's 3 kinds (3 Ga at a mean 1.87 Å in the crystal). The level between the two charges' lowest states, which needs a change of site, is at 1.57 eV from the valence band's edge.", "In the search for starts this pair at +2 and +1 lay above its separated parts at every Fermi level, so there it isn't bound, and would last only while they can't move."]}, "run_times": ["HSE06 relaxation and search for lower electronic states in our DFT code, 4 runs (170 atoms): 24 to 30 s each on one H100.", "HSE06 in our DFT code: both charges' relaxations, the points of both curves, and the searches for lower electronic states (170 atoms): 243 s on one H100.", "HSE06 relaxation of the perfect supercell, and band edges in the primitive cell, in our DFT code (170 atoms): 19 s on one H200.", "HSE06 electron–phonon couplings with the band edges in our DFT code (170 atoms): 162 s on one H100.", "DD-r²SCAN in our DFT code: both charges' relaxations, the points of both curves, and the searches for lower electronic states (170 atoms): 309 s on one H100.", "DD-r²SCAN relaxation of the perfect supercell, and band edges in the primitive cell, in our DFT code (170 atoms): 17 s on one H200.", "HISS in our DFT code: both charges' relaxations, the points of both curves, and the searches for lower electronic states (170 atoms): 325 s on one H100.", "HISS relaxation of the perfect supercell, and band edges in the primitive cell, in our DFT code (170 atoms): 51 s on one H200.", "r²SCAN in our DFT code: both charges' relaxations, the points of both curves, and the searches for lower electronic states (170 atoms): 1,217 s on 32 vCPUs (AMD EPYC 9755).", "r²SCAN relaxation of the perfect supercell, and band edges in the primitive cell, in our DFT code (170 atoms): 20 s on 32 vCPUs (AMD EPYC)."]}